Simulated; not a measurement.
{"formula": "Be2Ge2AsP3", "space_group": "C2", "property": "lattice thermal conductivity", "of": {"temperature_K": 300}, "method": {"name": "the phonons' Boltzmann equation with three-phonon, four-phonon and isotope scattering, and wave-like tunnelling between branches, on forces from r²SCAN", "program": "The DFT code, phono3py 4.13 and FourPhonon 1.3, with our own scripts for the force constants", "known_error": "In our test of r²SCAN near 300 K on 44 crystals that are bonded in three dimensions, it lay typically 13% above single crystals' measured values and 50% above polycrystals', and one in ten was off by a factor of 2."}, "notes": ["As and P are ordered here on sites with like surroundings, over which a real sample may mix them at random. The conductivity is the ordered model's. Scattering by disorder is left out, so the disordered alloy's may be several times lower, above all where it mixes unlike masses.", "The conductivity is a mean over directions, for the perfect lattice as it is at 0 K, whether or not that survives to this temperature.", "The force constants were fitted to the forces in 178 randomly displaced supercells, with Born charges found by perturbation theory with r²SCAN.", "The strongest bonds set the cubic forces' share, which says little of a loosely held atom.", "The carriers' medians are weighted by the heat that each mode carries, and that of the free path needn't be the product of the other two. These medians follow whichever modes still carry the heat, so more scattering can raise them.", "Branches are counted from the lowest at each wavevector.", "The phonons' mesh has 1,210 wavevectors, and a listed mode's share of the heat is that of all its equivalent wavevectors together. The modes nearest Γ also stand for the longer waves that the mesh misses, so their shares, and those of the lowest frequencies, depend on the mesh.", "The grains' walls are taken to scatter every phonon. The values by axis within one grain have the bulk crystal's tunnelling.", "An element's sites are numbered in the order in which the structure lists them.", "Wavevectors q are in the reciprocal axes of the conventional cell."], "structure": {"cell": {"a": 11.739, "b": 5.235, "c": 5.241, "beta": 116.47}, "sites": [["Be", "4c", 0.1283, 0, 0.87], ["Ge", "4c", 0.1265, 0.513, 0.3815], ["As", "2a", 0, 0.2265, 0], ["P", "2b", 0, 0.7838, 0.5], ["P", "4c", 0.2499, 0.2571, 0.7739]], "relaxed_in": "r²SCAN", "starting_structure": "a calculated one from the Open Quantum Materials Database"}, "values": {"conductivity_W_per_m_K": 52, "conductivity_by_axis_W_per_m_K": {"a": 54, "b": 50, "c": 51}, "isotopically_pure_conductivity_W_per_m_K": 58, "conductivity_in_100_nm_grains_W_per_m_K": 13, "conductivity_by_axis_within_one_100_nm_grain_W_per_m_K": {"a": 14, "b": 13, "c": 14}, "frequency_below_which_heat_is_carried_in_100_nm_grains_cm-1": {"50%": 97, "90%": 228}, "percent_of_heat_by_the_lowest_three_branches_in_100_nm_grains": 68, "lattice_thermal_diffusivity_mm2_per_s": 28, "isochoric_heat_capacity_MJ_per_m3_K": 1.85, "heat_carriers": {"median_free_path_nm": 480, "median_speed_km_per_s": 3.5, "median_lifetime_ps": 120, "percent_of_heat_capacity_that_carries_half_the_heat": 1.1}, "frequency_below_which_heat_is_carried_cm-1": {"50%": 72, "90%": 120}, "percent_of_heat_by_frequency_cm-1": {"0 to 40": 20, "40 to 60": 17, "60 to 80": 26, "80 to 100": 20, "100 to 120": 7, "120 to 140": 2, "140 to 160": 2, "160 to 180": 1, "over 180": 5}, "percent_of_heat_by_branch": {"1": 39, "2": 26, "3": 26, "4": 1, "5": 2, "6": 1, "7 to 24": 5}, "modes_that_carry_the_most_heat": [{"branch": 3, "at": "q = (1/5, 0, 0)", "equivalent_wavevectors": 2, "frequency_cm-1": 39, "speed_km_per_s": 6.1, "lifetime_ps": 500, "percent_of_heat": 3.1}, {"branch": 3, "at": "q = (0, 1/11, 0)", "equivalent_wavevectors": 2, "frequency_cm-1": 36, "speed_km_per_s": 6.2, "lifetime_ps": 480, "percent_of_heat": 3.0}, {"branch": 1, "at": "q = (1/5, 1/11, 0)", "equivalent_wavevectors": 4, "frequency_cm-1": 30, "speed_km_per_s": 3.4, "lifetime_ps": 810, "percent_of_heat": 2.7}, {"branch": 1, "at": "q = (0, 1/11, 1/11)", "equivalent_wavevectors": 4, "frequency_cm-1": 31, "speed_km_per_s": 3.5, "lifetime_ps": 580, "percent_of_heat": 2.0}, {"branch": 3, "at": "q = (1/5, 1/11, −1/11)", "equivalent_wavevectors": 4, "frequency_cm-1": 62, "speed_km_per_s": 6.7, "lifetime_ps": 130, "percent_of_heat": 1.6}, {"branch": 1, "at": "q = (1/5, 0, −1/11)", "equivalent_wavevectors": 2, "frequency_cm-1": 25, "speed_km_per_s": 4.0, "lifetime_ps": 540, "percent_of_heat": 1.5}, {"branch": 3, "at": "q = (0, 0, 1/11)", "equivalent_wavevectors": 2, "frequency_cm-1": 43, "speed_km_per_s": 6.5, "lifetime_ps": 190, "percent_of_heat": 1.4}, {"branch": 1, "at": "q = (0, 0, 1/11)", "equivalent_wavevectors": 2, "frequency_cm-1": 25, "speed_km_per_s": 4.3, "lifetime_ps": 390, "percent_of_heat": 1.2}], "heat_capacity_weighted_anharmonic_linewidth_percent_of_frequency": 0.26, "cubic_forces_at_classical_thermal_displacements_percent_of_harmonic": 15, "four_phonon_percent_of_heat_carrying_phonons_scattering": 5, "tunnelling_percent_of_conductivity": 0}, "ground_state": {"method": "r²SCAN", "program": "dft", "energy_above_hull_meV_per_atom": 4, "magnetic_order": "none"}, "notes_on_the_results": {"notes": ["The conductivity would be 5% higher without four-phonon scattering, and 1% lower in the relaxation-time approximation.", "Our own correction for the longest sound waves, which phono3py's mesh samples poorly, gives 12% of the conductivity.", "By the fitted force constants, the lowest optical mode at Γ is 131 cm⁻¹, with 58% of its kinetic energy on Ge, 21% on As and 19% on P (16% on P2); and the lowest mode of the waves that double the cell, at q = (1/2, 1/2, 1/2), is 91 cm⁻¹, with 50% of its kinetic energy on Ge, 38% on As and 11% on P.", "A separate calculation of its harmonic spectrum, by frozen waves, found no imaginary mode at its own wavevectors.", "The remaining notes are on the crystal's structure and ground state.", "At its size, the gap in r²SCAN is typically 20 to 40% too narrow, by our tests, and can be under half the real one."]}, "run_times": {"this_property": ["Drawing of randomly displaced supercells: 1 s on 4 vCPUs (AMD EPYC).", "r²SCAN single point, 78 runs: from 7 s (40 atoms, 12 k-points) to 15 s (40 atoms, 24 k-points) on 16 vCPUs (AMD EPYC), summing to 12 min.", "r²SCAN single point, 104 runs: from 13 s (24 atoms, 18 k-points) to 25 s (40 atoms, 9 k-points) on 4 vCPUs (AMD EPYC), summing to 33 min.", "r²SCAN DFPT permittivity and Born charges with their ground state (8 atoms, 147 k-points, 9×9×9 k-mesh for the density and further k-points of its own for the field's response): 2.5 min on 4 vCPUs (AMD EPYC 9R45).", "phono3py and FourPhonon, phonon Boltzmann transport with three-phonon scattering and randomly sampled four-phonon processes, after a fit of force constants to given forces (8 atoms, 1,210 three-phonon q-points): 6.0 min on 16 vCPUs (AMD EPYC).", "Together these used 7.3 vCPU-hours."]}}